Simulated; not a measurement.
{"material": "amorphous SiO₂/largely crystalline HfO₂ with an oxide layer of Tl, at 3.6×10¹⁴ cations/cm²", "family": "thinner and thicker dipole layers between amorphous silica and largely crystalline hafnia", "design": {"dopant": "Tl", "codopant": null, "share": 50, "cations": 4}, "added_cations_1e14_per_cm2": {"Tl": 3.63}, "method": "Learned potentials made this structure. NEP89 quenched the two films, and PET-MAD relaxed them, and then, with every mass set to 25 u, melted the middle of the stack at 5000 K, held it at 3200 K for 4.5 ps, cooled it to 1400 K in 9 ps and then to 100 K, and relaxed it. r²SCAN at 500 eV (PAW, Γ point, dipole correction) then relaxed it for up to 12 steps, towards 0.12 eV/Å. Atoms tagged 0 stayed where the potentials put them, and those tagged 2 moved as one body. The undoped stacks' and crystalline oxides' values were calculated beforehand in the DFT code, with the same PAW files. A threshold shift is the vacuum step of a blank, which is the same stack with a layer of HfO₂, less this stack's. The blank's layer has as many cations as this one. What HSE06 adds to the blank is taken from a blank with eight. No cell was tested for whether bonds still join the silica to the hafnia.", "check_against_measurements": "At this dose the method failed its check. With La, Al and Y, mean shifts from the blank were 0.165 V off, where predicting no shift gives 0.166, though the three came out in the measured order. From the stack with no layer, which wasn't the check's zero, they were 0.05 V off. The measured values were interpolated or scaled from other doses, and the other elements and quantities are unchecked at this one. No measured shift was compared for Tl.", "limits": "There is no silicon channel, gate metal or fixed charge, and the layer was put at the interface by hand. The potentials have no explicit long-range electrostatics. PET-MAD's energies favour large dipoles more than r²SCAN's do, so it probably exaggerates differences between layers. The slab's free faces can set its gap. The melt's height is fixed by an assumed volume for each oxide, which the added thickness mostly repeats.", "note": "This is one small glass. Its step scatters from glass to glass by 0.6 to 1.2 V, depending on the layer, so only the mean of many is a prediction. A state's shares are as the DFT code divides it among the atoms, and another division would give other shares.", "zero_of_the_shifts": "The blank only adds HfO₂ to HfO₂, which should shift nothing, yet its vacuum step lies 0.21 ± 0.05 V from that of the stack with no layer, for an unknown cause. So the zero of these shifts is unsure by about that much, and those from the blank were mostly more negative than the measured ones.", "threshold_shift_of_all_cells_V": {"mean": -0.675, "standard_error": 0.078, "cells": 127, "mean_from_the_stack_with_no_layer": -0.463}, "r2SCAN": {"vacuum_step_hafnia_less_silica_eV": -0.721, "slab_gap_eV": 4.168, "highest_filled_state_shares": {"O": 0.96, "Si": 0.0, "Hf": 0.04, "Tl": 0.0}, "lowest_empty_state_shares": {"O": 0.44, "Si": 0.0, "Hf": 0.51, "Tl": 0.05}, "threshold_shift_V": -1.158, "largest_force_left_eV_per_angstrom": 0.107, "dopants": {"Tl": {"effective_coordination_number": 4.56, "oxygen_bond_angstrom": 2.709, "share_of_its_oxygens_on_Si": 0.94, "share_of_its_oxygens_on_Hf": 0.24}}, "Si_O_Si_bridges": 44, "oxygens_on_one_Si": 9, "O_O_bonds": 0}, "structure_from_the_learned_potentials": {"cell_angstrom": [10.5, 10.5, 28.0], "elements": "O Si Si O O Si Si O O Si O O O O O O Si Si O O O O O Si O O O O O Si O O Si Si Si O O O O O Si O Si O O Si O Si O O O O O O Si Si Si O Si O Si O O O O O Si Si Si O O O O O Hf O O O O O Hf O Hf O Hf O O O O Hf O O O O O Hf O Hf Hf O Hf O O Hf Hf O O O O Hf O O Hf O O Hf Hf O Hf Hf O Hf Hf O O O Hf O O O O Hf O Hf O O Hf Hf O O O O O O Tl Tl O Tl O Tl", "tags": "100010010110110111110011000011111010011100101100100110011100101100100111222212212121221211222221122221211212112212211212111111212112211222111111111111", "positions_angstrom": [[1.932, 4.989, 10.066], [0.858, 0.258, 6.624], [0.683, 7.931, 6.277], [0.767, 7.976, 7.907], [8.246, 2.656, 10.926], [5.648, 7.048, 6.531], [1.409, 3.101, 6.69], [5.249, 6.043, 13.066], [6.904, 7.275, 5.479], [2.328, 2.214, 12.415], [0.017, 9.539, 12.062], [8.52, 2.298, 8.152], [5.078, 8.394, 12.07], [4.485, 10.137, 14.069], [2.857, 6.079, 7.996], [1.351, 0.915, 12.507], [2.026, 7.704, 14.213], [4.569, 9.887, 12.478], [8.912, 7.695, 11.188], [1.756, 9.041, 10.327], [10.346, 3.455, 6.431], [1.143, 9.414, 5.743], [3.617, 2.061, 13.391], [9.381, 9.221, 10.993], [4.306, 6.373, 5.875], [8.108, 4.556, 6.93], [7.948, 8.412, 7.564], [8.141, 2.042, 5.679], [8.161, 10.258, 11.251], [7.62, 2.576, 9.464], [8.912, 5.121, 11.577], [2.174, 8.694, 12.98], [5.219, 6.854, 11.646], [8.178, 8.204, 5.943], [6.711, 0.075, 10.644], [1.36, 10.481, 8.147], [1.685, 6.778, 5.749], [2.562, 2.483, 10.791], [6.338, 9.398, 9.569], [1.578, 6.222, 13.669], [8.206, 0.493, 6.232], [6.148, 6.028, 7.679], [9.42, 3.559, 11.613], [6.993, 0.261, 7.327], [1.08, 8.338, 15.345], [1.721, 9.804, 11.859], [1.627, 2.932, 8.277], [8.802, 3.104, 6.756], [9.864, 9.471, 9.478], [5.395, 8.51, 7.26], [6.852, 3.969, 9.182], [0.084, 3.277, 10.499], [4.093, 6.433, 10.536], [9.749, 0.4, 6.747], [2.838, 5.842, 6.402], [1.561, 3.433, 9.886], [8.236, 6.325, 10.738], [6.645, 6.464, 10.977], [6.639, 9.308, 7.996], [1.596, 1.596, 6.056], [1.94, 4.697, 14.122], [2.412, 4.269, 6.117], [3.312, 10.359, 11.605], [6.54, 1.402, 9.699], [9.667, 7.594, 5.753], [8.064, 9.692, 5.238], [3.381, 5.432, 9.428], [0.899, 9.18, 8.998], [7.376, 5.182, 8.248], [8.42, 6.027, 9.144], [9.553, 3.095, 13.117], [4.241, 4.115, 9.221], [4.5, 6.52, 20.951], [4.17, 8.269, 22.762], [3.021, 10.019, 22.336], [6.978, 4.77, 22.716], [0.984, 4.363, 15.387], [9.423, 8.272, 22.759], [7.021, 10.023, 20.756], [0.106, 4.663, 19.137], [0.357, 1.27, 21.229], [0.09, 8.344, 19.125], [5.614, 4.769, 21.237], [9.9, 1.258, 19.1], [3.024, 3.019, 22.333], [1.726, 4.775, 22.712], [3.463, 4.596, 14.675], [7.027, 6.514, 20.754], [7.503, 10.305, 17.648], [9.008, 9.807, 18.732], [4.497, 3.02, 20.943], [4.496, 10.022, 20.951], [9.748, 6.523, 20.946], [1.725, 1.27, 22.702], [9.422, 4.775, 22.762], [6.192, 1.189, 17.445], [4.661, 10.379, 16.778], [8.277, 6.52, 22.339], [5.612, 1.272, 21.241], [9.42, 1.265, 22.757], [8.275, 3.021, 22.344], [3.217, 4.956, 17.456], [1.772, 3.024, 20.75], [4.124, 3.426, 18.251], [4.707, 6.067, 14.977], [7.027, 3.02, 20.758], [1.871, 1.122, 15.63], [9.748, 3.024, 20.954], [4.753, 2.501, 16.511], [3.998, 9.582, 18.486], [9.742, 10.02, 20.941], [6.981, 8.269, 22.708], [1.291, 4.524, 17.345], [1.772, 10.017, 20.749], [1.776, 6.519, 20.749], [8.961, 3.205, 18.758], [9.626, 6.503, 18.78], [4.166, 1.274, 22.762], [3.755, 1.119, 15.179], [3.024, 6.519, 22.337], [3.071, 8.019, 17.827], [0.898, 1.254, 17.374], [6.428, 6.506, 18.408], [5.962, 6.287, 16.522], [5.439, 4.787, 19.08], [10.237, 10.012, 17.162], [0.363, 4.774, 21.235], [1.702, 3.651, 12.912], [1.728, 8.272, 22.706], [2.212, 2.71, 18.071], [5.47, 8.224, 19.094], [8.275, 10.019, 22.338], [6.978, 1.274, 22.717], [1.252, 8.48, 17.302], [0.469, 6.48, 17.311], [4.168, 4.765, 22.756], [0.361, 8.273, 21.231], [5.61, 8.271, 21.237], [10.216, 3.015, 17.198], [5.111, 1.312, 19.064], [8.145, 7.815, 18.449], [7.448, 2.662, 17.686], [8.141, 5.173, 18.497], [2.132, 10.344, 18.114], [8.915, 4.554, 14.866], [4.244, 1.945, 8.217], [3.485, 7.517, 14.925], [5.28, 3.517, 11.611], [5.771, 0.343, 11.898], [9.762, 0.725, 13.998]]}, "structure_after_r2SCAN": {"cell_angstrom": [10.5, 10.5, 28.0], "elements": "O Si Si O O Si Si O O Si O O O O O O Si Si O O O O O Si O O O O O Si O O Si Si Si O O O O O Si O Si O O Si O Si O O O O O O Si Si Si O Si O Si O O O O O Si Si Si O O O O O Hf O O O O O Hf O Hf O Hf O O O O Hf O O O O O Hf O Hf Hf O Hf O O Hf Hf O O O O Hf O O Hf O O Hf Hf O Hf Hf O Hf Hf O O O Hf O O O O Hf O Hf O O Hf Hf O O O O O O Tl Tl O Tl O Tl", "tags": "100010010110110111110011000011111010011100101100100110011100101100100111222212212121221211222221122221211212112212211212111111212112211222111111111111", "positions_angstrom": [[1.962, 4.9, 10.093], [0.858, 0.258, 6.624], [0.683, 7.931, 6.277], [0.767, 7.976, 7.907], [8.232, 2.69, 10.917], [5.648, 7.048, 6.531], [1.409, 3.101, 6.69], [5.132, 5.84, 12.968], [6.904, 7.275, 5.479], [2.273, 1.966, 12.348], [-0.034, 9.283, 12.082], [8.52, 2.298, 8.152], [5.197, 8.255, 12.034], [4.55, 9.876, 14.075], [2.857, 6.079, 7.996], [1.245, 0.709, 12.359], [1.851, 7.381, 14.162], [4.609, 9.706, 12.479], [8.666, 7.733, 11.138], [1.744, 8.938, 10.311], [10.346, 3.455, 6.431], [1.143, 9.414, 5.743], [3.447, 1.74, 13.438], [9.327, 9.187, 10.982], [4.306, 6.373, 5.875], [8.108, 4.556, 6.93], [7.948, 8.412, 7.564], [8.141, 2.042, 5.679], [8.184, 10.323, 11.241], [7.612, 2.579, 9.459], [9.002, 5.147, 11.541], [2.067, 8.429, 12.982], [5.206, 6.713, 11.594], [8.178, 8.204, 5.943], [6.714, 0.071, 10.643], [1.36, 10.481, 8.147], [1.685, 6.778, 5.749], [2.562, 2.318, 10.738], [6.368, 9.389, 9.571], [1.413, 5.891, 13.619], [8.206, 0.493, 6.232], [6.148, 6.028, 7.679], [9.434, 3.558, 11.588], [6.993, 0.261, 7.327], [0.812, 7.883, 15.271], [1.664, 9.582, 11.875], [1.627, 2.932, 8.277], [8.802, 3.104, 6.756], [9.868, 9.47, 9.492], [5.395, 8.51, 7.26], [6.852, 3.969, 9.182], [0.091, 3.21, 10.491], [4.068, 6.412, 10.474], [9.749, 0.4, 6.747], [2.838, 5.842, 6.402], [1.577, 3.35, 9.894], [8.204, 6.279, 10.707], [6.61, 6.225, 10.944], [6.639, 9.308, 7.996], [1.596, 1.596, 6.056], [1.817, 4.378, 14.091], [2.412, 4.269, 6.117], [3.28, 10.119, 11.699], [6.524, 1.409, 9.714], [9.667, 7.594, 5.753], [8.064, 9.692, 5.238], [3.371, 5.381, 9.402], [0.899, 9.18, 8.998], [7.376, 5.182, 8.248], [8.443, 6.015, 9.119], [9.509, 3.122, 13.104], [4.231, 4.064, 9.183], [4.005, 5.878, 20.879], [3.675, 7.628, 22.69], [2.526, 9.378, 22.264], [6.484, 4.128, 22.644], [0.845, 3.928, 15.301], [8.928, 7.631, 22.687], [6.526, 9.381, 20.684], [-0.289, 4.04, 19.055], [-0.137, 0.628, 21.158], [-0.322, 7.714, 19.048], [5.119, 4.127, 21.165], [9.529, 0.637, 19.011], [2.529, 2.378, 22.262], [1.232, 4.133, 22.64], [3.342, 4.339, 14.646], [6.532, 5.872, 20.682], [7.074, 9.642, 17.6], [8.614, 9.179, 18.638], [4.003, 2.378, 20.871], [4.001, 9.381, 20.879], [9.254, 5.882, 20.874], [1.23, 0.628, 22.63], [8.927, 4.133, 22.69], [5.808, 0.556, 17.373], [4.233, 9.807, 16.718], [7.782, 5.878, 22.267], [5.118, 0.63, 21.169], [8.925, 0.624, 22.686], [7.781, 2.379, 22.272], [2.81, 4.337, 17.537], [1.277, 2.382, 20.678], [3.724, 2.785, 18.268], [4.564, 5.812, 14.873], [6.533, 2.379, 20.686], [1.544, 0.552, 15.545], [9.253, 2.382, 20.882], [4.382, 1.943, 16.5], [3.594, 8.954, 18.397], [9.247, 9.378, 20.869], [6.486, 7.628, 22.636], [0.931, 3.907, 17.29], [1.277, 9.375, 20.677], [1.282, 5.878, 20.677], [8.6, 2.57, 18.622], [9.235, 5.869, 18.694], [3.672, 0.633, 22.69], [3.457, 0.659, 15.155], [2.529, 5.877, 22.265], [2.678, 7.395, 17.713], [0.531, 0.627, 17.277], [6.051, 5.887, 18.402], [5.701, 5.809, 16.482], [5.042, 4.162, 19.026], [9.833, 9.395, 17.071], [-0.132, 4.132, 21.163], [1.652, 3.403, 12.819], [1.234, 7.63, 22.634], [1.824, 2.06, 18.005], [5.027, 7.58, 19.033], [7.781, 9.378, 22.266], [6.483, 0.632, 22.645], [0.858, 7.865, 17.238], [0.073, 5.869, 17.21], [3.674, 4.124, 22.685], [-0.133, 7.632, 21.159], [5.115, 7.629, 21.166], [9.869, 2.409, 17.062], [4.727, 0.687, 18.997], [7.746, 7.19, 18.439], [7.096, 2.003, 17.577], [7.755, 4.535, 18.431], [1.727, 9.708, 18.054], [8.916, 4.835, 14.639], [4.253, 1.923, 8.136], [3.305, 7.228, 14.883], [5.18, 3.346, 11.635], [5.725, 0.252, 11.874], [9.614, 0.718, 13.904]]}, "run_times": ["melt and quench of 2 cells with the learned potential PET-MAD, 64 runs (150 atoms): 1,851 to 4,333 s each on 4 vCPUs (AMD EPYC, Intel Xeon).", "r²SCAN relaxation, 127 runs (150 atoms): 107 to 1,980 s each on 16 vCPUs (AMD EPYC, Intel Xeon).", "HSE06 single point, 4 runs (150 atoms): 478 to 861 s each on 16 vCPUs (AMD EPYC, Intel Xeon)."]}